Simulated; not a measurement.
{"formula": "V(CO3)2", "space_group": "P-1", "property": "effective masses", "method": {"name": "r²SCAN+U+rVV10 without spin–orbit coupling or phonons, as the bare bands' conductivity masses, averaged over each edge's carriers at 300 K", "program": "The DFT code and BoltzTraP2 26.3.1"}, "notes": ["A carrier's mass is the harmonic mean over directions.", "The distance to the next band is the least at one k-point, among the states within 0.1 eV of the edge.", "The moments are held in their order, which a real crystal may have lost at 300 K. Another order, even of nearly the same energy, can halve or double a heavy mass.", "Values are capped at 50 mₑ. A heavier mass is only rough, and the interpolation's noise can make it far too light.", "These masses can depend strongly on the U, and with the same U two codes differed by a quarter in one of our tests. Real carriers in such a crystal may hop as small polarons, which are left out.", "The remaining notes are on the crystal's structure and ground state.", "r²SCAN+U+rVV10 can choose the wrong magnetic order, or give one to a crystal that really has none.", "A U can give moments to a compound with one d electron that really has none, as it does the metal SrVO₃, and VO₂, whose ions really pair.", "With a U, an order of the d orbitals can distort a crystal far more than it really does."], "caution": "Some of these results are doubtful; see the notes after them.", "values": {"electron_mass_mₑ": 3.0, "electron_masses_by_direction_mₑ": {"at 7° from a": 1.3, "at 6° from the normal to the ac plane": 5.1, "along c": "over 50"}, "electron_mass_within_layers_mₑ": 2.0, "electron_density_of_states_mass_mₑ": 4.8, "effective_density_of_conduction_states_at_300_K_per_cm3": 2.6e+20, "distance_to_the_next_conduction_band_of_its_spin_eV": 0.07, "hole_mass_mₑ": 3.9, "hole_masses_by_direction_mₑ": {"at 13° from the normal to the bc plane": 1.9, "at 18° from [11−1]": 5.1, "at 22° from [011]": 16}, "hole_mass_within_layers_mₑ": 2.9, "hole_density_of_states_mass_mₑ": 6.9, "effective_density_of_valence_states_at_300_K_per_cm3": 4.5e+20, "distance_to_the_next_valence_band_of_its_spin_eV": 0.75}, "structure": {"cell": {"a": 4.624, "b": 4.646, "c": 4.807, "alpha": 89.81, "beta": 89.73, "gamma": 61.4}, "sites": [["V", "1a", 0, 0, 0], ["C", "2i", 0.3282, 0.3448, 0.2269], ["O", "2i", 0.0784, 0.6317, 0.2357], ["O", "2i", 0.2758, 0.0936, 0.2209], ["O", "2i", 0.3812, 0.6981, 0.7712]], "relaxed_in": "r²SCAN+U+rVV10 (U = 1 eV on V)", "starting_structure": "a calculated one from the Materials Project"}, "ground_state": {"method": "r²SCAN+U+rVV10", "program": "dft", "energy_above_hull_meV_per_atom": 68, "magnetic_order": "antiferromagnetic"}, "notes_on_the_results": {"notes": ["Electrons: 1.26 mₑ at 7° from a, 5.06 at 6° from the normal to the ac plane and 63 along c, with a harmonic mean of 2.97. Within the layers the mass runs from 1.26 mₑ at 6° from a to 5.06 at 6° from the normal to the ac plane, with a harmonic mean of 2.02. Their density-of-states mass, with all bands and valleys, is 4.80 mₑ. At the edge's own wavevector, the next band of its spin lies 0.14 eV higher. Among the states within 0.1 eV of the edge, that vertical distance falls to about 0.07 eV.", "The gap of these bands, 1.13 eV, is well under HSE06's, 2.67, but HSE06 can overstate the gaps of such compounds, so either may be the nearer.", "The magnetic cell is twice as large as the crystal's primitive cell. That folds the bands, so the next band can be the same one, brought from another wavevector.", "The remaining notes are on the crystal's structure and ground state.", "The crystal's relaxation began in space group R-3 with 9 atoms in the primitive cell, and didn't keep that symmetry.", "Another structure of this formula, one from the Materials Project in space group P2_1/c, lies 22 meV per atom below the crystal.", "The pattern of the opposed spins is in doubt, since the order that was lowest in rougher runs seems to lack a change of structure by which the ground state gained."], "on_the_method": {"known_error": "We have no test on magnets or on bands as narrow as its holes', whose masses depend strongly on the functional and the U, and whose real carriers often hop as small polarons."}}, "run_times": {"this_property": ["r²SCAN+U+rVV10 single point with band energies, 6 runs (18 atoms, 216 k-points, spin-polarised): from 14 s (bands at 268 k-points) to 65 s (bands at 320 k-points) on 16 vCPUs, summing to 3.4 min.", "BoltzTraP2, band interpolation and Boltzmann transport (18 atoms, 6 bands, 666 irreducible k-points): 14 s on 4 vCPUs (AMD EPYC).", "Together these used 55 vCPU-minutes."]}}